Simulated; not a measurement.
{"formula": "Sr3AlO4F", "space_group": "I4/mcm", "property": "infrared spectrum", "method": {"name": "r²SCAN, from the harmonic vibrations at Γ and the Born charges", "program": "dft", "known_error": "In our tests of r²SCAN on 200 measured infrared and Raman lines of 41 crystals, half of the frequencies were within 1.6% and nine in ten within 7%, soft ones worst, but no intensity was compared with a measurement."}, "notes": ["By symmetry, the optical modes are 3A1g + 2B1g + 4B2g + 6Eg, seen in Raman spectra alone; 5A2u + 8Eu, seen in infrared spectra alone; and 2A1u + 3A2g + 3B1u + B2u, seen in neither.", "The lines are at their harmonic, transverse frequencies. Stability away from Γ wasn't calculated. Only some are described one by one, mostly the strongest. Intensities are areas, averaged over directions and for a mole of the formula as it's written. A relative one has the largest as 100, and is null where symmetry forbids the line. Brackets give the direction of the field that is absorbed. Only the main shares of the kinetic energy are given. A line with no motion named may still stretch bonds.", "The remaining notes are on the crystal's structure and ground state.", "The gap in r²SCAN is typically 20 to 30% too narrow, by our tests."], "caution": "Some of these results are doubtful; see the notes after them.", "values": {"infrared_active_lines": 13, "strongest_line_cm-1": 708, "its_intensity_km_per_mol": 1151, "total_intensity_km_per_mol": 4835, "highest_polar_longitudinal_frequency_cm-1": 824, "lines": [{"frequency_cm-1": 75, "symmetry": "A2g", "relative_intensity": null, "raman_active": false, "kinetic_energy": "Sr 84%, O 16%"}, {"frequency_cm-1": 88, "symmetry": "Eu (⊥ c)", "relative_intensity": 22, "raman_active": false, "kinetic_energy": "Sr 87%"}, {"frequency_cm-1": 106, "symmetry": "A2u (∥ c)", "relative_intensity": 16, "raman_active": false, "kinetic_energy": "Sr 61%, F 32%"}, {"frequency_cm-1": 185, "symmetry": "Eu (⊥ c)", "relative_intensity": 81, "raman_active": false, "kinetic_energy": "Sr 45%, O 43%"}, {"frequency_cm-1": 199, "symmetry": "Eu (⊥ c)", "relative_intensity": 21, "raman_active": false, "kinetic_energy": "O 93%", "motion": "turns AlO₄ groups"}, {"frequency_cm-1": 226, "symmetry": "A2u (∥ c)", "relative_intensity": 60, "raman_active": false, "kinetic_energy": "O 55%, Sr 40%"}, {"frequency_cm-1": 313, "symmetry": "Eu (⊥ c)", "relative_intensity": 9, "raman_active": false, "kinetic_energy": "F 84%"}, {"frequency_cm-1": 431, "symmetry": "Eu (⊥ c)", "relative_intensity": 25, "raman_active": false, "kinetic_energy": "O 54%, Al 39%", "motion": "bends AlO₄ groups"}, {"frequency_cm-1": 708, "symmetry": "Eu (⊥ c)", "relative_intensity": 100, "raman_active": false, "kinetic_energy": "O 65%, Al 34%", "motion": "stretches Al–O antisymmetrically"}, {"frequency_cm-1": 747, "symmetry": "A2u (∥ c)", "relative_intensity": 69, "raman_active": false, "kinetic_energy": "O 53%, Al 46%", "motion": "stretches Al–O antisymmetrically"}], "all_absorbing_lines_cm-1": [88, 106, 177, 185, 193, 199, 226, 300, 313, 431, 450, 708, 747], "their_relative_intensities": [22, 16, 5, 81, 0, 21, 60, 6, 9, 25, 5, 100, 69]}, "structure": {"cell": {"a": 6.754, "c": 11.158}, "sites": [["Sr", "4a", 0, 0, 0.25], ["Sr", "8h", 0.1678, 0.6678, 0], ["Al", "4b", 0, 0.5, 0.25], ["O", "16l", 0.1426, 0.6426, 0.3517], ["F", "4c", 0, 0, 0]], "relaxed_in": "r²SCAN", "starting_structure": "a calculated one from the Materials Project"}, "ground_state": {"method": "r²SCAN", "program": "dft", "energy_above_hull_meV_per_atom": 0, "magnetic_order": "none"}, "notes_on_the_results": {"notes": ["The second strongest line, at 185 cm⁻¹, is 81% as strong as the strongest, so a small error could make them change places.", "The Born charges, as means over directions and each element's atoms, are 2.46 for Sr, 2.42 for Al, −2.11 for O and −1.36 for F."]}, "run_times": {"this_property": ["r²SCAN DFPT Γ-point phonons, permittivity and Born charges with their ground state (18 atoms, 32 k-points, 64-point k-mesh for the field's response in a reduced basis): 2.0 min on 16 vCPUs (AMD EPYC)."]}}